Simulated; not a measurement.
{"formula": "IrAs2", "space_group": "P2_1/c", "property": "an insulator's band gap by Slater's half-occupation idea, a semilocal stand-in for GW", "method": {"name": "the DFT-1/2 method, starting from the crystal as relaxed in r²SCAN", "program": "VASP 6.6.1; Quantum ESPRESSO 7.5 for the free atoms' tabulated potentials", "run_in": "PBEsol-1/2", "in_general": "Ferreira, Marques and Teles's method (2008) adds to PBEsol the change in an atom's potential on losing half an electron, cut off to give the widest gap. It is self-consistent, without spin–orbit coupling. Against Tran and Blaha's measured gaps (2017), ours average 0.3 eV too wide for 32 semiconductors (at worst 1.0), and too narrow for five wide-gap oxides (0.5), seven wide-gap halides (1.0), and copper(I) oxide and halides (0.9). Quantum ESPRESSO's atomic code gives that change in the potential, and VASP the levels. Our own scripts trim the change, add it to the PAW data, choose the shells and radii, and find the band edges.", "caveats": ["Its base functional and its rule for d shells were kept here partly because the alternatives overshot measured gaps further, and this crystal may have been among those compared."]}, "structure": {"cell": {"a": 6.09, "b": 6.097, "c": 6.189, "beta": 112.89}, "sites": [["Ir", "4e", 0.2275, 0.0004, 0.2085], ["As", "4e", 0.1616, 0.1291, 0.8161], ["As", "4e", 0.3456, 0.6256, 0.1265]], "relaxed_in": "r²SCAN", "starting_structure": "a measured one from the Crystallography Open Database"}, "values": {"band_gap_in_PBEsol-1/2_in_eV": 1.02, "excess_of_the_least_direct_gap_over_the_band_gap_in_PBEsol-1/2_in_eV": 0.14}, "notes_on_the_results": {"notes": ["Band gap in PBEsol-1/2, by VASP, on the structure that r²SCAN gave: 1.02 eV, indirect, from the zone-boundary point k = (0.5, 0, 0) to the zone-boundary point k = (0.5, 0.5, −0.5). The least direct gap is 1.17 eV, at the zone-boundary point k = (0.5, 0.5, −0.5). Here k is in the reciprocal axes of the conventional cell.", "In plain PBEsol, the valence top's projection on the atoms' orbitals is 65% As p and 18% Ir d. Ir 5d held at least a quarter of the top at a later stage, once another shell had been corrected. Half an electron was taken from Ir 5d. A quarter of an electron was taken from As 4p, since its atoms are bonded to corrected atoms and share the hole with them.", "The radii were scanned on a coarser k-mesh, where plain PBEsol gives a gap of 0.81 eV. Each shell was scanned with the other kept shells corrected. With As 4p's potential cut off at 1.81, 2.11 and 2.47 Å, the gap is 1.02, 1.04 and 1.01 eV, against 0.93 without it, so 2.07 Å was taken, at the peak of a curve through those. With Ir 5d's potential cut off at 1.95, 2.28 and 2.67 Å, the gap is 0.90, 1.04 and 0.93 eV, against 0.85 without it, so 2.31 Å was taken, at the peak of a curve through those.", "With the correction, the projection is 47% As p and 37% Ir d at the valence top, and 61% Ir d and 22% As s at the conduction bottom.", "Band gap in r²SCAN itself, by our DFT code in the ground state: 0.91 eV, indirect, from the zone-boundary point k = (0.5, 0, 0) to Γ."]}, "run_times": {"this_calculation": ["VASP, PBEsol-1/2 ground state and band-edge search, with the coarser runs that choose the correction (12 atoms, 96 k-points): 18 min on 16 vCPUs (AMD EPYC)."]}}